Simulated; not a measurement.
{"material": "NiGe on BeTe(001)", "family": "semiconductors under one contact", "design": {"semiconductor": "BeTe", "face": "(001)", "contact": "NiGe"}, "name": "NiGe on BeTe(001)", "semiconductor": "BeTe", "semiconductor_face": "(001)", "contact": "NiGe", "contact_structure": "MnP type", "contact_space_group": "Pnma", "spin": "none, so any magnetic order is left out", "terminating_element": null, "segregated_element": null, "method": "Periodic cells of alternating semiconductor and contact, each with two interfaces and its own orientation of the contact, which takes the strain. The learned potential PET-MAD chose each cell's endings and arrangement. Our DFT code then relaxed all but the semiconductor's middle in r²SCAN (PAW, 480 eV). A barrier joins r²SCAN's Fermi level to the bulk's HSE06 band edges through the electrostatic potential in that middle, with spin–orbit coupling in the valence edge. It and the interface energy are means of the cell's two interfaces. The interface energy is against the bulk semiconductor and the strained contact, whose strain energy is the learned potential's, at the chemical potentials given, which are in the middle of any range that is left free, and against the pure element for any added atoms. That with no reservoir has each cell at the potentials that favour it least, of those that the two crystals allow. A relaxation has settled once its forces are under 0.12 eV/Å and the next step promises under 0.03 eV, or once they are under 0.35 eV/Å and two steps have gained under 0.03 eV.", "check_against_measurements": {"summary": "The calculated electron barriers were compared with 84 published values, for cleanly laid metals and a few silicides on 16 semiconductors, and their difference between two semiconductors under one contact was 0.42 eV off (root mean square), or 0.38 eV without two partly finished cases. Diamond, SiC, GaN and ZnO were then set aside, as their barriers had been 0.6 to 1.2 eV off in separate checks of changing the contact, and on the other eleven it was 0.30 eV off, against 0.58 eV for predicting none, with barriers that were 0.16 eV too low on average, and nearly 0.4 eV on ZnS, ZnTe and CdTe. The difference between two contacts on one III–V crystal was worse than predicting none, and so was that between two nitrides or other such compounds on Si or Ge. On Ge, counting a later comparison, six of the seven contacts that were calculated under 0.35 eV measure 0.49 to 0.60. The ordered alloys, InAs, GaSb, AlSb, AlP, BP, BAs, BeTe, CdSe, the polar faces of CdS, compound contacts on any of these but Si and Ge, hole barriers, interface energies and the effect of changing the face are unchecked.", "properties": {"electron barrier": {"bar": "missed, with an error in a change of 0.42 eV, against a bar of 0.40 and 1.50 for predicting no change, once two partly finished cases are counted", "least_change_taken_as_resolved": "0.45 eV"}}, "failed": {"a barrier's change between two contacts on one III–V crystal": "an error in a change of 0.22 eV, against a bar of 0.40 and 0.17 for predicting no change", "a barrier's change between two nitrides or other such compounds on Si or Ge": "an error in a change of 0.36 eV, against a bar of 0.40 and 0.26 for predicting no change"}}, "notes": ["every interface is clean and at 0 K; the search lets the outer 3 to 4 Å of each crystal mix, which for a reactive metal can take up most or all of the contact, as that may be only 11 Å thick", "the search is short and can miss the lowest arrangement, and the barriers have no image lowering or band bending", "the k-mesh is shifted to leave out the zone's centre, so states at a band's very edge aren't sampled; a negative barrier means that the Fermi level lies in the band, and its size is rough", "VASP supplied the band edges' small steps from the k-mesh to the true extrema, and the spin–orbit shift"], "caution": "Some of these results are doubtful; see the notes after them.", "electron_barrier_eV": 1.66, "hole_barrier_eV": 0.75, "hse06_band_gap_eV": 2.41, "interface_energy_J_per_m2": 1.2, "interface_energy_with_no_reservoir_J_per_m2": 1.54, "values_are": "means over the cells", "cells_without_a_result": 0, "barrier_standard_error_eV": 0.07, "barrier_standard_error_is": "from the 0.14 eV by which such a contact's cells usually scatter", "chemical_potentials_against_the_elements_eV": {"Be": -0.47, "Te": -0.47, "Ni": -0.26, "Ge": -0.26}, "cells": [{"contact_face": "(100)", "contact_strains_percent": [0.9, -4.9], "area_angstrom2": 96.1, "formula": "Be48Ge50Ni52Te54", "electron_barrier_eV": 1.66, "hole_barrier_eV": 0.75, "interface_energy_J_per_m2": 1.19, "k_mesh": [4, 4, 1], "largest_force_eV_per_angstrom": 0.071, "relaxation_settled": true, "thickest_mixed_layer_angstrom": 0.0, "contact_atoms": 102, "contact_atoms_over_3.6_angstrom_from_the_semiconductors": 74, "structure_from_the_learned_potential": {"lattice_angstrom": [[4.002, 8.005, 0.0], [-8.005, 8.005, 0.0], [-0.91, -5.032, 39.417]], "species": ["Ni", "Ni", "Ni", "Ni", "Ni", "Ni", "Ni", "Ni", "Ni", "Ni", "Ge", "Ge", "Ge", "Ge", "Ge", "Ge", "Ge", "Ge", "Ge", "Ge", "Ni", "Ni", "Ni", "Ni", "Ni", "Ni", "Te", "Te", "Te", "Te", "Te", "Te", "Be", "Be", "Be", "Be", "Be", "Be", "Te", "Te", "Te", "Te", "Te", "Te", "Be", "Be", "Be", "Be", "Be", "Be", "Te", "Te", "Te", "Te", "Te", "Te", "Be", "Be", "Be", "Be", "Be", "Be", "Te", "Te", "Te", "Te", "Te", "Te", "Be", "Be", "Be", "Be", "Be", "Be", "Te", "Te", "Te", "Te", "Te", "Te", "Be", "Be", "Be", "Be", "Be", "Be", "Te", "Te", "Te", "Te", "Te", "Te", "Be", "Be", "Be", "Be", "Be", "Be", "Te", "Te", "Te", "Te", "Te", "Te", "Be", "Be", "Be", "Be", "Be", "Be", "Te", "Te", "Te", "Te", "Te", "Te", "Be", "Be", "Be", "Be", "Be", "Be", "Te", "Te", "Te", "Te", "Te", "Te", "Ni", "Ni", "Ni", "Ni", "Ni", "Ni", "Ge", "Ge", "Ge", "Ge", "Ge", "Ge", "Ge", "Ge", "Ge", "Ge", "Ni", "Ni", "Ni", "Ni", "Ni", "Ni", "Ni", "Ni", "Ni", "Ni", "Ge", "Ge", "Ge", "Ge", "Ge", "Ge", "Ge", "Ge", "Ge", "Ge", "Ni", "Ni", "Ni", "Ni", "Ni", "Ni", "Ni", "Ni", "Ni", "Ni", "Ge", "Ge", "Ge", "Ge", "Ge", "Ge", "Ge", "Ge", "Ge", "Ge", "Ni", "Ni", "Ni", "Ni", "Ni", "Ni", "Ni", "Ni", "Ni", "Ni", "Ge", "Ge", "Ge", "Ge", "Ge", "Ge", "Ge", "Ge", "Ge", "Ge"], "cartesian_positions_angstrom": [[-2.158, 14.166, -15.674], [-0.544, 7.836, -15.66], [3.249, 7.134, -15.641], [-2.317, 5.541, -15.628], [-1.358, 10.774, -15.596], [0.156, 4.372, -15.559], [-3.926, 11.708, -15.574], [-3.106, 8.629, -15.606], [-7.033, 9.273, -15.51], [-1.491, 2.202, -15.531], [-4.512, 4.842, -14.695], [0.968, 6.332, -14.526], [-5.339, 8.033, -14.462], [-6.077, 11.143, -14.397], [0.435, 9.832, -14.313], [-3.763, 13.622, -14.191], [-1.96, 7.208, -13.955], [-2.956, 10.296, -13.92], [-1.585, 4.074, -13.889], [-0.692, 0.79, -13.801], [2.622, 6.737, -13.022], [0.105, 7.926, -12.98], [0.587, 4.372, -12.968], [-3.674, 8.227, -12.904], [-3.708, 3.814, -12.862], [-4.384, 11.893, -12.876], [-3.948, 6.018, -11.496], [0.037, 2.258, -11.476], [-0.002, 9.893, -11.285], [0.053, 6.094, -11.251], [-4.104, 10.004, -11.18], [-4.006, 13.826, -11.153], [-1.942, 2.046, -9.996], [-5.874, 6.006, -9.977], [-2.05, 6.012, -9.949], [-2.025, 10.018, -9.885], [-6.135, 9.97, -9.88], [2.003, 6.004, -9.797], [-2.004, 4.014, -8.528], [-1.968, 12.024, -8.504], [-6.012, 7.973, -8.507], [-2.007, 7.999, -8.503], [2.049, 8.058, -8.499], [1.958, 3.969, -8.452], [0.017, 8.019, -7.095], [-3.998, 12.004, -7.084], [-4.001, 8.005, -7.078], [-3.986, 4.002, -7.075], [-7.997, 7.998, -7.056], [-0.033, 4.002, -7.052], [-0.002, 1.998, -5.649], [-0.0, 6.017, -5.668], [0.002, 10.006, -5.666], [-4.0, 6.002, -5.665], [-3.997, 10.004, -5.669], [-4.003, 13.998, -5.661], [-2.001, 14.008, -4.245], [-6.004, 10.006, -4.245], [2.001, 6.004, -4.245], [-2.001, 2.001, -4.245], [-2.001, 6.004, -4.245], [-2.001, 10.006, -4.245], [-6.004, 8.005, -2.83], [-6.004, 12.007, -2.83], [2.001, 8.005, -2.83], [-2.001, 4.002, -2.83], [-2.001, 8.005, -2.83], [-2.001, 12.007, -2.83], [-4.002, 4.002, -1.415], [-4.002, 8.005, -1.415], [-4.002, 12.007, -1.415], [0.0, 0.0, -1.415], [0.0, 4.002, -1.415], [0.0, 8.005, -1.415], [-4.002, 6.004, 0.0], [-4.002, 10.006, 0.0], [-4.002, 14.008, 0.0], [0.0, 2.001, 0.0], [0.0, 6.004, 0.0], [0.0, 10.006, 0.0], [-2.001, 2.001, 1.415], [-2.001, 6.004, 1.415], [-2.001, 10.006, 1.415], [-6.004, 6.004, 1.415], [-6.004, 10.006, 1.415], [2.001, 6.004, 1.415], [-2.001, 4.002, 2.83], [-2.001, 8.005, 2.83], [-2.001, 12.007, 2.83], [-6.004, 8.005, 2.83], [-6.004, 12.007, 2.83], [2.001, 8.005, 2.83], [0.0, 0.0, 4.245], [0.0, 4.002, 4.245], [0.0, 8.005, 4.245], [-4.002, 4.002, 4.245], [-4.002, 8.005, 4.245], [-4.002, 12.007, 4.245], [-0.007, 2.001, 5.657], [0.013, 6.004, 5.657], [-0.0, 10.008, 5.656], [-3.993, 6.005, 5.674], [-4.023, 10.001, 5.672], [-4.002, 14.001, 5.65], [-2.009, 10.023, 7.062], [-2.01, 13.978, 7.067], [2.008, 6.019, 7.07], [2.002, 10.0, 7.072], [-1.973, 6.011, 7.083], [-6.035, 9.995, 7.091], [-1.93, 8.043, 8.475], [-2.006, 3.982, 8.483], [-6.089, 7.952, 8.482], [-5.988, 12.035, 8.496], [-2.004, 11.994, 8.528], [2.002, 8.007, 8.529], [-4.007, 7.977, 9.728], [-0.005, 4.073, 9.863], [0.01, 11.891, 9.956], [-3.992, 12.054, 9.965], [0.053, 8.15, 10.004], [3.941, 7.943, 10.02], [-4.018, 6.009, 11.111], [-4.1, 9.935, 11.118], [0.205, 2.033, 11.285], [-0.19, 6.058, 11.283], [0.196, 10.061, 11.52], [-4.366, 13.93, 11.515], [-2.207, 5.976, 12.907], [-1.613, 2.417, 12.976], [1.546, 5.294, 12.941], [-5.802, 9.82, 13.002], [-3.02, 9.161, 13.148], [-4.744, 6.943, 13.237], [-0.626, 4.458, 13.816], [-2.844, 14.254, 13.82], [-2.195, 11.11, 13.98], [-1.452, 7.807, 14.074], [0.118, 1.272, 14.102], [-5.306, 11.814, 14.298], [1.762, 6.937, 14.551], [-3.728, 5.352, 14.57], [0.906, 10.188, 14.667], [-4.616, 8.688, 14.72], [-3.257, 12.55, 15.5], [-4.05, 15.429, 15.531], [-1.562, 5.926, 15.57], [-0.857, 2.86, 15.618], [0.903, 4.896, 15.587], [-6.288, 10.058, 15.636], [-2.416, 9.318, 15.672], [0.124, 8.221, 15.674], [-0.7, 11.539, 15.685], [-5.416, 6.631, 15.718], [-3.249, 7.279, 16.664], [-4.119, 10.59, 16.684], [-5.024, 13.614, 16.658], [2.304, 8.847, 16.65], [-2.526, 4.076, 16.726], [-1.763, 12.918, 17.341], [-6.535, 8.1, 17.228], [0.66, 3.276, 17.344], [-0.091, 6.426, 17.285], [-0.903, 9.699, 17.347], [-2.286, 5.865, 18.341], [-3.092, 9.056, 18.331], [-3.912, 12.303, 18.356], [3.321, 7.43, 18.295], [-1.481, 2.611, 18.344], [-4.824, 6.868, 18.365], [-5.632, 9.991, 18.372], [1.559, 5.213, 18.434], [0.777, 8.385, 18.372], [-0.053, 11.642, 18.404], [-1.385, 7.794, 19.398], [-2.23, 10.99, 19.404], [-2.98, 14.228, 19.399], [0.214, 1.346, 19.398], [-0.614, 4.584, 19.407], [-3.814, 5.426, 20.033], [-4.604, 8.573, 20.05], [-5.43, 11.766, 20.051], [1.835, 7.008, 20.047], [0.997, 10.179, 20.034], [-1.632, 6.037, 21.046], [-2.454, 9.184, 21.059], [-3.256, 12.444, 21.04], [-4.016, 15.611, 21.086], [-0.821, 2.806, 21.035], [-5.508, 6.644, 21.149], [-6.304, 9.809, 21.124], [0.908, 5.083, 21.102], [0.13, 8.252, 21.11], [-0.696, 11.481, 21.071], [-3.319, 7.24, 22.17], [-4.138, 10.516, 22.102], [-4.932, 13.673, 22.144], [2.338, 8.901, 22.165], [-2.53, 4.084, 22.082], [-1.79, 12.802, 22.795], [-6.546, 8.046, 22.846], [0.661, 3.321, 22.732], [-0.102, 6.478, 22.774], [-0.934, 9.719, 22.734]]}, "structure_relaxed_in_r2scan": {"lattice_angstrom": [[4.002, 8.005, 0.0], [-8.005, 8.005, 0.0], [-0.936, -5.035, 39.435]], "species": ["Ni", "Ni", "Ni", "Ni", "Ni", "Ni", "Ni", "Ni", "Ni", "Ni", "Ge", "Ge", "Ge", "Ge", "Ge", "Ge", "Ge", "Ge", "Ge", "Ge", "Ni", "Ni", "Ni", "Ni", "Ni", "Ni", "Te", "Te", "Te", "Te", "Te", "Te", "Be", "Be", "Be", "Be", "Be", "Be", "Te", "Te", "Te", "Te", "Te", "Te", "Be", "Be", "Be", "Be", "Be", "Be", "Te", "Te", "Te", "Te", "Te", "Te", "Be", "Be", "Be", "Be", "Be", "Be", "Te", "Te", "Te", "Te", "Te", "Te", "Be", "Be", "Be", "Be", "Be", "Be", "Te", "Te", "Te", "Te", "Te", "Te", "Be", "Be", "Be", "Be", "Be", "Be", "Te", "Te", "Te", "Te", "Te", "Te", "Be", "Be", "Be", "Be", "Be", "Be", "Te", "Te", "Te", "Te", "Te", "Te", "Be", "Be", "Be", "Be", "Be", "Be", "Te", "Te", "Te", "Te", "Te", "Te", "Be", "Be", "Be", "Be", "Be", "Be", "Te", "Te", "Te", "Te", "Te", "Te", "Ni", "Ni", "Ni", "Ni", "Ni", "Ni", "Ge", "Ge", "Ge", "Ge", "Ge", "Ge", "Ge", "Ge", "Ge", "Ge", "Ni", "Ni", "Ni", "Ni", "Ni", "Ni", "Ni", "Ni", "Ni", "Ni", "Ge", "Ge", "Ge", "Ge", "Ge", "Ge", "Ge", "Ge", "Ge", "Ge", "Ni", "Ni", "Ni", "Ni", "Ni", "Ni", "Ni", "Ni", "Ni", "Ni", "Ge", "Ge", "Ge", "Ge", "Ge", "Ge", "Ge", "Ge", "Ge", "Ge", "Ni", "Ni", "Ni", "Ni", "Ni", "Ni", "Ni", "Ni", "Ni", "Ni", "Ge", "Ge", "Ge", "Ge", "Ge", "Ge", "Ge", "Ge", "Ge", "Ge"], "cartesian_positions_angstrom": [[-2.133, 14.188, -15.666], [-0.537, 7.826, -15.628], [3.281, 7.09, -15.653], [-2.279, 5.584, -15.652], [-1.322, 10.788, -15.586], [0.151, 4.367, -15.561], [-3.89, 11.672, -15.557], [-3.082, 8.68, -15.561], [-7.036, 9.252, -15.533], [-1.462, 2.204, -15.565], [-4.44, 4.892, -14.718], [0.97, 6.324, -14.51], [-5.347, 8.059, -14.405], [-6.087, 11.137, -14.384], [0.499, 9.854, -14.302], [-3.725, 13.597, -14.181], [-1.938, 7.228, -13.911], [-2.834, 10.336, -13.814], [-1.652, 4.074, -13.899], [-0.726, 0.773, -13.825], [2.649, 6.72, -13.049], [0.136, 7.957, -12.944], [0.519, 4.349, -12.973], [-3.669, 8.216, -12.892], [-3.824, 3.795, -12.861], [-4.4, 11.885, -12.88], [-3.996, 6.002, -11.492], [0.019, 2.241, -11.489], [0.002, 9.894, -11.253], [0.047, 6.087, -11.245], [-4.087, 9.992, -11.177], [-4.022, 13.85, -11.166], [-1.943, 2.033, -9.977], [-5.901, 6.006, -9.958], [-2.055, 6.004, -9.964], [-2.024, 10.016, -9.872], [-6.124, 9.969, -9.896], [1.989, 5.992, -9.792], [-2.013, 4.013, -8.522], [-1.972, 12.024, -8.489], [-6.027, 7.978, -8.502], [-2.022, 7.991, -8.501], [2.046, 8.043, -8.488], [1.957, 3.963, -8.451], [0.004, 8.012, -7.097], [-4.003, 12.002, -7.082], [-4.012, 8.001, -7.08], [-3.99, 4.003, -7.073], [-8.002, 7.992, -7.052], [-0.034, 4.0, -7.06], [-0.003, 1.998, -5.65], [-0.0, 6.01, -5.666], [-0.0, 10.004, -5.664], [-4.003, 6.004, -5.66], [-3.999, 10.003, -5.667], [-4.004, 13.997, -5.655], [-2.001, 14.008, -4.245], [-6.004, 10.006, -4.245], [2.001, 6.004, -4.245], [-2.001, 2.001, -4.245], [-2.001, 6.004, -4.245], [-2.001, 10.006, -4.245], [-6.004, 8.005, -2.83], [-6.004, 12.007, -2.83], [2.001, 8.005, -2.83], [-2.001, 4.002, -2.83], [-2.001, 8.005, -2.83], [-2.001, 12.007, -2.83], [-4.002, 4.002, -1.415], [-4.002, 8.005, -1.415], [-4.002, 12.007, -1.415], [0.0, 0.0, -1.415], [0.0, 4.002, -1.415], [0.0, 8.005, -1.415], [-4.002, 6.004, 0.0], [-4.002, 10.006, 0.0], [-4.002, 14.008, 0.0], [0.0, 2.001, 0.0], [0.0, 6.004, 0.0], [0.0, 10.006, 0.0], [-2.001, 2.001, 1.415], [-2.001, 6.004, 1.415], [-2.001, 10.006, 1.415], [-6.004, 6.004, 1.415], [-6.004, 10.006, 1.415], [2.001, 6.004, 1.415], [-2.001, 4.002, 2.83], [-2.001, 8.005, 2.83], [-2.001, 12.007, 2.83], [-6.004, 8.005, 2.83], [-6.004, 12.007, 2.83], [2.001, 8.005, 2.83], [0.0, 0.0, 4.245], [0.0, 4.002, 4.245], [0.0, 8.005, 4.245], [-4.002, 4.002, 4.245], [-4.002, 8.005, 4.245], [-4.002, 12.007, 4.245], [-0.005, 2.002, 5.656], [0.008, 6.005, 5.654], [-0.002, 10.01, 5.658], [-3.991, 6.007, 5.674], [-4.019, 10.001, 5.673], [-4.003, 14.001, 5.652], [-2.007, 10.021, 7.07], [-2.008, 13.974, 7.069], [2.008, 6.027, 7.068], [2.002, 9.997, 7.069], [-1.972, 6.018, 7.084], [-6.031, 9.997, 7.09], [-1.932, 8.047, 8.484], [-2.005, 3.984, 8.465], [-6.084, 7.951, 8.473], [-5.99, 12.045, 8.484], [-2.001, 11.994, 8.536], [2.006, 8.008, 8.525], [-4.009, 7.98, 9.729], [-0.009, 4.062, 9.846], [0.039, 11.912, 9.95], [-4.005, 12.046, 9.961], [0.065, 8.13, 10.011], [3.945, 7.959, 10.018], [-4.043, 6.026, 11.117], [-4.067, 9.936, 11.12], [0.202, 2.049, 11.287], [-0.192, 6.02, 11.28], [0.234, 10.067, 11.508], [-4.395, 13.939, 11.531], [-2.219, 5.958, 12.899], [-1.615, 2.446, 12.967], [1.559, 5.319, 12.952], [-5.794, 9.847, 12.986], [-3.094, 9.164, 13.189], [-4.742, 6.909, 13.254], [-0.623, 4.462, 13.8], [-2.86, 14.271, 13.789], [-2.219, 11.117, 13.949], [-1.463, 7.83, 14.011], [0.116, 1.212, 14.049], [-5.297, 11.818, 14.309], [1.787, 7.002, 14.519], [-3.716, 5.342, 14.582], [0.902, 10.193, 14.654], [-4.668, 8.674, 14.733], [-3.246, 12.573, 15.494], [-4.02, 15.434, 15.575], [-1.55, 5.967, 15.554], [-0.853, 2.804, 15.576], [0.895, 4.925, 15.558], [-6.332, 10.017, 15.627], [-2.429, 9.3, 15.666], [0.086, 8.227, 15.655], [-0.719, 11.517, 15.682], [-5.434, 6.613, 15.713], [-3.26, 7.272, 16.661], [-4.119, 10.596, 16.66], [-5.026, 13.612, 16.656], [2.297, 8.815, 16.634], [-2.5, 4.077, 16.7], [-1.77, 12.898, 17.349], [-6.52, 8.095, 17.27], [0.648, 3.284, 17.324], [-0.085, 6.439, 17.294], [-0.916, 9.704, 17.356], [-2.3, 5.855, 18.343], [-3.111, 9.062, 18.335], [-3.938, 12.288, 18.379], [3.29, 7.433, 18.324], [-1.495, 2.604, 18.334], [-4.81, 6.852, 18.367], [-5.626, 10.026, 18.365], [1.565, 5.206, 18.44], [0.781, 8.416, 18.384], [-0.025, 11.653, 18.395], [-1.394, 7.8, 19.383], [-2.232, 10.999, 19.399], [-2.988, 14.228, 19.393], [0.21, 1.363, 19.389], [-0.617, 4.591, 19.385], [-3.812, 5.437, 20.064], [-4.614, 8.577, 20.059], [-5.445, 11.765, 20.086], [1.802, 7.005, 20.066], [0.995, 10.203, 20.055], [-1.612, 6.049, 21.048], [-2.436, 9.186, 21.075], [-3.242, 12.452, 21.045], [-4.011, 15.612, 21.078], [-0.813, 2.83, 21.04], [-5.526, 6.644, 21.167], [-6.321, 9.789, 21.135], [0.882, 5.065, 21.115], [0.106, 8.268, 21.109], [-0.713, 11.49, 21.072], [-3.315, 7.234, 22.184], [-4.142, 10.495, 22.094], [-4.93, 13.663, 22.138], [2.338, 8.904, 22.145], [-2.526, 4.095, 22.108], [-1.804, 12.793, 22.823], [-6.569, 8.009, 22.878], [0.657, 3.289, 22.765], [-0.09, 6.492, 22.794], [-0.928, 9.761, 22.76]]}}, {"contact_face": "(010)", "contact_strains_percent": [6.6, -2.5], "area_angstrom2": 64.1, "formula": "Be32Ge31Ni32Te37", "electron_barrier_eV": 1.71, "hole_barrier_eV": 0.7, "interface_energy_J_per_m2": 1.12, "k_mesh": [4, 4, 1], "largest_force_eV_per_angstrom": 0.085, "relaxation_settled": true, "thickest_mixed_layer_angstrom": 0.2, "contact_atoms": 63, "contact_atoms_over_3.6_angstrom_from_the_semiconductors": 42, "structure_from_the_learned_potential": {"lattice_angstrom": [[8.005, 0.0, 0.0], [0.0, 8.005, 0.0], [-2.405, -1.711, 38.391]], "species": ["Ni", "Ni", "Ni", "Ni", "Ge", "Ge", "Ge", "Ge", "Ge", "Ni", "Ni", "Ge", "Ge", "Te", "Ni", "Ni", "Te", "Te", "Te", "Te", "Be", "Be", "Be", "Be", "Te", "Te", "Te", "Te", "Be", "Be", "Be", "Be", "Te", "Te", "Te", "Te", "Be", "Be", "Be", "Be", "Te", "Te", "Te", "Te", "Be", "Be", "Be", "Be", "Te", "Te", "Te", "Te", "Be", "Be", "Be", "Be", "Te", "Te", "Te", "Te", "Be", "Be", "Be", "Be", "Te", "Te", "Te", "Te", "Be", "Be", "Be", "Be", "Te", "Te", "Te", "Te", "Be", "Be", "Be", "Be", "Te", "Te", "Te", "Te", "Ni", "Ni", "Ge", "Ge", "Ni", "Ni", "Ge", "Ge", "Ge", "Ge", "Ge", "Ge", "Ni", "Ni", "Ni", "Ni", "Ge", "Ge", "Ge", "Ge", "Ni", "Ni", "Ni", "Ni", "Ni", "Ni", "Ni", "Ni", "Ge", "Ge", "Ge", "Ge", "Ge", "Ge", "Ge", "Ge", "Ni", "Ni", "Ni", "Ni", "Ni", "Ni", "Ni", "Ni", "Ge", "Ge", "Ge", "Ge"], "cartesian_positions_angstrom": [[0.321, 4.032, -15.125], [4.322, 8.008, -15.078], [2.796, 2.473, -15.076], [6.84, 6.533, -15.042], [0.482, 1.618, -15.047], [4.568, 5.612, -15.028], [1.13, 6.453, -15.017], [5.119, 2.468, -14.999], [6.031, 0.238, -13.576], [2.918, 6.432, -13.581], [6.899, 2.462, -13.522], [2.715, 0.717, -13.417], [6.789, 4.783, -13.401], [2.004, 4.094, -13.265], [0.328, 0.072, -13.153], [4.552, 4.048, -13.128], [4.065, 2.082, -11.369], [7.988, 6.188, -11.344], [4.108, 6.029, -11.338], [8.008, 1.933, -11.279], [2.07, 5.966, -9.96], [2.069, 2.057, -9.944], [6.054, 6.097, -9.882], [6.034, 1.884, -9.876], [6.018, 3.992, -8.58], [2.015, 8.004, -8.551], [2.015, 4.01, -8.521], [5.994, 7.991, -8.397], [4.028, 4.011, -7.099], [8.001, 4.007, -7.105], [0.036, 0.006, -7.055], [3.968, 8.005, -7.042], [4.0, 5.999, -5.661], [3.998, 2.016, -5.667], [0.003, 5.99, -5.67], [0.005, 2.027, -5.67], [6.004, 2.001, -4.245], [6.004, 6.004, -4.245], [2.001, 2.001, -4.245], [2.001, 6.004, -4.245], [6.004, 4.002, -2.83], [6.004, 8.005, -2.83], [2.001, 4.002, -2.83], [2.001, 8.005, -2.83], [0.0, 0.0, -1.415], [0.0, 4.002, -1.415], [4.002, 0.0, -1.415], [4.002, 4.002, -1.415], [0.0, 2.001, 0.0], [0.0, 6.004, 0.0], [4.002, 2.001, 0.0], [4.002, 6.004, 0.0], [2.001, 6.004, 1.415], [2.001, 2.001, 1.415], [6.004, 6.004, 1.415], [6.004, 2.001, 1.415], [2.001, 8.005, 2.83], [2.001, 4.002, 2.83], [6.004, 8.005, 2.83], [6.004, 4.002, 2.83], [4.002, 4.002, 4.245], [4.002, 0.0, 4.245], [8.005, 4.002, 4.245], [8.005, 0.0, 4.245], [3.999, 6.002, 5.664], [4.0, 1.999, 5.668], [0.002, 6.0, 5.668], [0.001, 2.0, 5.665], [5.999, 5.988, 7.069], [1.997, 1.983, 7.073], [2.001, 6.019, 7.084], [6.004, 2.015, 7.081], [2.005, 3.994, 8.479], [6.008, 7.996, 8.48], [5.998, 4.01, 8.549], [1.996, 0.006, 8.554], [0.057, 4.06, 9.907], [4.06, 0.059, 9.908], [3.943, 4.047, 9.925], [7.944, 0.045, 9.927], [7.98, 2.056, 11.313], [3.978, 6.058, 11.312], [0.096, 6.005, 11.358], [4.098, 2.004, 11.359], [6.025, 2.293, 13.116], [2.023, 6.295, 13.115], [6.711, 4.675, 13.378], [2.709, 0.672, 13.378], [0.403, 0.84, 13.502], [4.406, 4.841, 13.501], [2.18, 3.975, 13.525], [6.182, 7.978, 13.525], [0.406, 7.057, 14.95], [4.409, 3.055, 14.951], [3.584, 6.463, 14.986], [7.585, 2.46, 14.988], [0.468, 4.75, 14.999], [4.47, 0.748, 14.998], [5.972, 6.265, 15.044], [1.969, 2.262, 15.044], [6.125, 7.976, 16.692], [2.126, 3.974, 16.69], [6.769, 4.625, 16.688], [2.766, 0.622, 16.688], [5.93, 2.303, 16.716], [1.928, 6.305, 16.712], [4.436, 4.803, 16.646], [0.433, 0.799, 16.644], [5.962, 6.27, 18.34], [1.962, 2.268, 18.337], [4.462, 0.776, 18.326], [0.466, 4.777, 18.322], [3.635, 6.437, 18.345], [7.643, 2.435, 18.345], [4.287, 3.12, 18.335], [0.284, 7.118, 18.331], [6.098, 7.983, 19.989], [2.097, 3.976, 19.994], [6.789, 4.627, 20.002], [2.779, 0.622, 20.003], [5.933, 2.301, 19.995], [1.922, 6.3, 20.005], [4.44, 4.804, 20.009], [0.439, 0.796, 20.005], [5.953, 6.274, 21.606], [1.969, 2.264, 21.625], [4.455, 0.778, 21.694], [0.466, 4.757, 21.712], [3.624, 6.464, 21.655], [7.646, 2.45, 21.645], [4.294, 3.114, 21.652], [0.276, 7.095, 21.647]]}, "structure_relaxed_in_r2scan": {"lattice_angstrom": [[8.005, 0.0, 0.0], [0.0, 8.005, 0.0], [-2.399, -1.723, 38.458]], "species": ["Ni", "Ni", "Ni", "Ni", "Ge", "Ge", "Ge", "Ge", "Ge", "Ni", "Ni", "Ge", "Ge", "Te", "Ni", "Ni", "Te", "Te", "Te", "Te", "Be", "Be", "Be", "Be", "Te", "Te", "Te", "Te", "Be", "Be", "Be", "Be", "Te", "Te", "Te", "Te", "Be", "Be", "Be", "Be", "Te", "Te", "Te", "Te", "Be", "Be", "Be", "Be", "Te", "Te", "Te", "Te", "Be", "Be", "Be", "Be", "Te", "Te", "Te", "Te", "Be", "Be", "Be", "Be", "Te", "Te", "Te", "Te", "Be", "Be", "Be", "Be", "Te", "Te", "Te", "Te", "Be", "Be", "Be", "Be", "Te", "Te", "Te", "Te", "Ni", "Ni", "Ge", "Ge", "Ni", "Ni", "Ge", "Ge", "Ge", "Ge", "Ge", "Ge", "Ni", "Ni", "Ni", "Ni", "Ge", "Ge", "Ge", "Ge", "Ni", "Ni", "Ni", "Ni", "Ni", "Ni", "Ni", "Ni", "Ge", "Ge", "Ge", "Ge", "Ge", "Ge", "Ge", "Ge", "Ni", "Ni", "Ni", "Ni", "Ni", "Ni", "Ni", "Ni", "Ge", "Ge", "Ge", "Ge"], "cartesian_positions_angstrom": [[0.312, 4.054, -15.142], [4.303, 8.028, -15.125], [2.791, 2.484, -15.086], [6.854, 6.532, -15.081], [0.496, 1.633, -15.057], [4.579, 5.624, -15.048], [1.14, 6.442, -15.036], [5.116, 2.462, -15.016], [6.041, 0.247, -13.633], [2.928, 6.419, -13.601], [6.891, 2.456, -13.54], [2.723, 0.708, -13.441], [6.773, 4.776, -13.43], [1.989, 4.109, -13.281], [0.343, 0.062, -13.137], [4.532, 4.043, -13.13], [4.068, 2.065, -11.34], [8.003, 6.186, -11.322], [4.07, 6.077, -11.319], [8.002, 1.968, -11.273], [2.054, 5.968, -9.93], [2.06, 2.044, -9.935], [6.054, 6.069, -9.89], [6.04, 1.897, -9.879], [6.017, 3.994, -8.537], [2.023, 8.01, -8.522], [2.0, 4.006, -8.489], [5.996, 7.989, -8.416], [4.019, 4.005, -7.096], [8.0, 3.999, -7.087], [0.029, -0.002, -7.071], [3.984, 7.998, -7.051], [4.0, 5.993, -5.656], [4.001, 2.008, -5.661], [0.005, 5.998, -5.662], [0.004, 2.002, -5.662], [6.004, 2.001, -4.245], [6.004, 6.004, -4.245], [2.001, 2.001, -4.245], [2.001, 6.004, -4.245], [6.004, 4.002, -2.83], [6.004, 8.005, -2.83], [2.001, 4.002, -2.83], [2.001, 8.005, -2.83], [0.0, 0.0, -1.415], [0.0, 4.002, -1.415], [4.002, 0.0, -1.415], [4.002, 4.002, -1.415], [0.0, 2.001, 0.0], [0.0, 6.004, 0.0], [4.002, 2.001, 0.0], [4.002, 6.004, 0.0], [2.001, 6.004, 1.415], [2.001, 2.001, 1.415], [6.004, 6.004, 1.415], [6.004, 2.001, 1.415], [2.001, 8.005, 2.83], [2.001, 4.002, 2.83], [6.004, 8.005, 2.83], [6.004, 4.002, 2.83], [4.002, 4.002, 4.245], [4.002, 0.0, 4.245], [8.005, 4.002, 4.245], [8.005, 0.0, 4.245], [3.993, 6.003, 5.657], [3.999, 2.002, 5.659], [-0.003, 6.004, 5.659], [-0.009, 2.001, 5.657], [5.994, 5.99, 7.063], [1.991, 1.988, 7.063], [1.995, 6.018, 7.08], [5.998, 2.016, 7.079], [1.99, 3.989, 8.453], [5.994, 7.993, 8.451], [5.995, 4.014, 8.516], [1.992, 0.013, 8.517], [0.037, 4.051, 9.901], [4.042, 0.05, 9.898], [3.938, 4.042, 9.894], [7.939, 0.036, 9.896], [8.005, 2.027, 11.293], [4.004, 6.034, 11.288], [0.098, 6.02, 11.322], [4.099, 2.019, 11.319], [6.019, 2.317, 13.086], [2.019, 6.332, 13.085], [6.71, 4.696, 13.39], [2.709, 0.699, 13.39], [0.405, 0.852, 13.52], [4.408, 4.852, 13.511], [2.193, 3.998, 13.571], [6.198, 7.99, 13.565], [0.398, 7.052, 14.937], [4.4, 3.057, 14.94], [3.603, 6.487, 14.973], [7.596, 2.481, 14.981], [0.461, 4.749, 15.024], [4.469, 0.756, 15.016], [5.996, 6.247, 15.083], [1.991, 2.247, 15.08], [6.131, 7.98, 16.695], [2.135, 3.973, 16.694], [6.774, 4.603, 16.704], [2.776, 0.605, 16.702], [5.922, 2.305, 16.717], [1.929, 6.303, 16.703], [4.44, 4.793, 16.64], [0.441, 0.786, 16.638], [5.969, 6.259, 18.335], [1.972, 2.264, 18.35], [4.464, 0.757, 18.358], [0.472, 4.765, 18.347], [3.636, 6.425, 18.358], [7.648, 2.424, 18.35], [4.288, 3.114, 18.35], [0.287, 7.111, 18.341], [6.1, 7.96, 20.016], [2.098, 3.972, 20.021], [6.788, 4.612, 20.023], [2.784, 0.616, 20.033], [5.948, 2.287, 20.014], [1.927, 6.306, 20.043], [4.435, 4.801, 20.024], [0.434, 0.792, 20.017], [5.962, 6.245, 21.655], [1.983, 2.254, 21.661], [4.464, 0.776, 21.736], [0.467, 4.762, 21.743], [3.633, 6.463, 21.699], [7.646, 2.449, 21.684], [4.295, 3.113, 21.674], [0.266, 7.106, 21.684]]}}, {"contact_face": "(100)", "contact_strains_percent": [-1.6, -2.5], "area_angstrom2": 96.1, "formula": "Be47Ge60Ni66Te54", "electron_barrier_eV": 1.79, "hole_barrier_eV": 0.62, "interface_energy_J_per_m2": 1.26, "rough_electron_barriers_at_the_semiconductors_upper_and_lower_faces_from_the_field_in_its_middle_eV": [1.59, 1.99], "k_mesh": [6, 2, 1], "largest_force_eV_per_angstrom": 0.058, "relaxation_settled": true, "thickest_mixed_layer_angstrom": 0.0, "contact_atoms": 126, "contact_atoms_over_3.6_angstrom_from_the_semiconductors": 97, "structure_from_the_learned_potential": {"lattice_angstrom": [[4.002, 4.002, 0.0], [-12.007, 12.007, 0.0], [5.08, -1.321, 42.256]], "species": ["Ni", "Ni", "Ni", "Ni", "Ni", "Ni", "Ni", "Ni", "Ni", "Ni", "Ge", "Ge", "Ge", "Ge", "Ge", "Ge", "Ge", "Ge", "Ge", "Ge", "Ni", "Ni", "Ni", "Ni", "Ni", "Ni", "Ni", "Ni", "Ni", "Ni", "Te", "Te", "Te", "Te", "Te", "Te", "Be", "Be", "Be", "Be", "Be", "Te", "Te", "Te", "Te", "Te", "Te", "Be", "Be", "Be", "Be", "Be", "Be", "Te", "Te", "Te", "Te", "Te", "Te", "Be", "Be", "Be", "Be", "Be", "Be", "Te", "Te", "Te", "Te", "Te", "Te", "Be", "Be", "Be", "Be", "Be", "Be", "Te", "Te", "Te", "Te", "Te", "Te", "Be", "Be", "Be", "Be", "Be", "Be", "Te", "Te", "Te", "Te", "Te", "Te", "Be", "Be", "Be", "Be", "Be", "Be", "Te", "Te", "Te", "Te", "Te", "Te", "Be", "Be", "Be", "Be", "Be", "Be", "Te", "Te", "Te", "Te", "Te", "Te", "Be", "Be", "Be", "Be", "Be", "Be", "Te", "Te", "Te", "Te", "Te", "Te", "Ni", "Ni", "Ni", "Ni", "Ni", "Ni", "Ge", "Ge", "Ge", "Ge", "Ge", "Ge", "Ge", "Ge", "Ge", "Ge", "Ni", "Ni", "Ni", "Ni", "Ni", "Ni", "Ni", "Ni", "Ni", "Ni", "Ge", "Ge", "Ge", "Ge", "Ge", "Ge", "Ge", "Ge", "Ge", "Ge", "Ni", "Ni", "Ni", "Ni", "Ni", "Ni", "Ni", "Ni", "Ni", "Ni", "Ge", "Ge", "Ge", "Ge", "Ge", "Ge", "Ge", "Ge", "Ge", "Ge", "Ni", "Ni", "Ni", "Ni", "Ni", "Ni", "Ni", "Ni", "Ni", "Ni", "Ge", "Ge", "Ge", "Ge", "Ge", "Ge", "Ge", "Ge", "Ge", "Ge", "Ni", "Ni", "Ni", "Ni", "Ni", "Ni", "Ni", "Ni", "Ni", "Ni", "Ge", "Ge", "Ge", "Ge", "Ge", "Ge", "Ge", "Ge", "Ge", "Ge"], "cartesian_positions_angstrom": [[-4.809, 5.385, -15.914], [-2.248, 2.865, -15.857], [-9.428, 10.166, -15.774], [-1.921, 5.604, -15.838], [0.068, 0.656, -15.726], [-9.151, 12.932, -15.738], [-7.08, 7.759, -15.675], [-6.735, 10.455, -15.665], [-4.41, 8.155, -15.692], [0.401, 3.321, -15.655], [-0.431, 7.266, -14.974], [-7.514, 14.556, -14.805], [-5.211, 12.118, -14.654], [2.071, 4.837, -14.512], [-2.744, 9.681, -14.493], [-3.558, 6.407, -14.297], [-8.383, 11.282, -14.021], [1.238, 1.758, -14.012], [-1.342, 4.036, -14.042], [-5.91, 8.857, -13.923], [1.023, 6.565, -13.372], [-8.644, 13.389, -13.262], [-0.911, 8.746, -13.297], [-1.549, 6.215, -13.233], [-6.034, 13.78, -13.066], [-3.604, 11.503, -13.08], [-6.313, 10.977, -13.008], [3.851, 4.012, -13.024], [-3.787, 8.256, -12.983], [0.694, 3.838, -12.933], [-7.909, 9.596, -11.593], [0.05, 1.946, -11.297], [-4.11, 6.162, -11.339], [0.077, 5.773, -11.261], [-7.789, 14.255, -11.192], [-4.055, 9.97, -11.176], [-2.065, 5.976, -9.979], [-9.976, 13.946, -9.806], [-6.074, 10.002, -9.774], [-1.927, 2.029, -9.838], [-6.032, 6.062, -9.808], [-6.049, 12.051, -8.58], [-1.992, 7.982, -8.527], [-9.948, 11.961, -8.524], [-2.004, 4.027, -8.492], [2.045, 4.015, -8.478], [-6.046, 7.999, -8.41], [-7.987, 12.008, -7.11], [-11.898, 12.018, -7.093], [-4.125, 11.999, -7.085], [0.029, 4.008, -7.069], [-4.004, 8.005, -7.06], [-0.009, 7.996, -7.071], [-8.014, 10.002, -5.66], [-7.994, 14.014, -5.66], [-4.001, 5.994, -5.664], [-4.002, 9.998, -5.656], [0.001, 2.011, -5.662], [0.002, 6.006, -5.66], [-2.001, 10.006, -4.245], [-6.004, 10.006, -4.245], [2.001, 6.004, -4.245], [-2.001, 6.004, -4.245], [-6.004, 14.008, -4.245], [2.001, 2.001, -4.245], [-6.004, 8.005, -2.83], [-6.004, 12.007, -2.83], [-2.001, 4.002, -2.83], [-2.001, 8.005, -2.83], [-10.006, 12.007, -2.83], [2.001, 4.002, -2.83], [0.0, 8.005, -1.415], [-4.002, 8.005, -1.415], [4.002, 4.002, -1.415], [0.0, 4.002, -1.415], [-4.002, 12.007, -1.415], [-8.005, 12.007, -1.415], [-4.002, 6.004, 0.0], [-4.002, 10.006, 0.0], [0.0, 2.001, 0.0], [0.0, 6.004, 0.0], [-8.005, 10.006, 0.0], [-8.005, 14.008, 0.0], [2.001, 6.004, 1.415], [-2.001, 6.004, 1.415], [-6.004, 14.008, 1.415], [2.001, 2.001, 1.415], [-2.001, 10.006, 1.415], [-6.004, 10.006, 1.415], [-2.001, 4.002, 2.83], [-2.001, 8.005, 2.83], [-10.006, 12.007, 2.83], [2.001, 4.002, 2.83], [-6.004, 8.005, 2.83], [-6.004, 12.007, 2.83], [4.002, 4.002, 4.245], [0.0, 4.002, 4.245], [-4.002, 12.007, 4.245], [-8.005, 12.007, 4.245], [0.0, 8.005, 4.245], [-4.002, 8.005, 4.245], [-0.016, 2.0, 5.652], [-0.013, 6.001, 5.662], [-8.003, 10.006, 5.66], [-8.001, 14.008, 5.667], [-3.997, 6.001, 5.668], [-3.992, 10.007, 5.664], [1.985, 2.025, 7.053], [-6.002, 10.005, 7.062], [1.982, 5.975, 7.07], [-5.99, 6.024, 7.084], [-2.004, 5.988, 7.092], [-9.997, 10.012, 7.088], [-10.036, 12.054, 8.463], [-2.015, 8.018, 8.494], [-5.958, 11.977, 8.492], [-1.986, 3.951, 8.496], [-5.981, 8.03, 8.528], [1.958, 3.994, 8.524], [-7.998, 12.072, 9.822], [-3.996, 4.005, 9.853], [-0.035, 0.088, 9.896], [-3.994, 8.096, 9.969], [-3.957, 11.938, 9.976], [-0.028, 3.889, 9.994], [-8.207, 10.046, 11.132], [-3.946, 6.008, 11.211], [-0.118, 5.978, 11.262], [-7.965, 14.073, 11.249], [-3.731, 10.025, 11.508], [-0.005, 1.911, 11.497], [1.823, 5.704, 12.889], [-9.826, 13.464, 12.909], [-2.141, 5.982, 12.936], [-10.022, 10.342, 12.966], [-5.619, 5.618, 13.006], [-7.35, 10.784, 13.224], [2.024, 3.548, 13.868], [-7.737, 12.911, 13.948], [-5.245, 10.367, 13.916], [-2.815, 7.952, 13.993], [-0.235, 5.523, 14.103], [-3.618, 4.853, 14.393], [-10.858, 12.1, 14.433], [-5.974, 7.323, 14.513], [-8.541, 9.555, 14.66], [-1.095, 2.52, 14.717], [-4.409, 8.839, 15.519], [-9.302, 13.786, 15.564], [-1.945, 6.431, 15.589], [0.495, 3.965, 15.693], [-4.084, 11.509, 15.606], [-6.881, 11.28, 15.629], [-6.62, 14.078, 15.644], [-1.661, 9.179, 15.625], [0.745, 6.856, 15.685], [3.185, 4.343, 15.729], [-1.677, 4.353, 16.703], [-4.082, 6.729, 16.593], [-6.515, 9.156, 16.641], [-8.995, 11.624, 16.616], [0.691, 1.895, 16.755], [1.542, 5.184, 17.354], [-0.902, 7.579, 17.299], [-3.288, 9.945, 17.265], [-5.722, 12.39, 17.269], [-8.147, 14.736, 17.373], [-0.084, 3.58, 18.351], [-2.497, 5.99, 18.303], [-4.874, 8.355, 18.257], [-7.326, 10.787, 18.268], [-9.69, 13.146, 18.375], [-2.823, 3.266, 18.41], [-5.202, 5.668, 18.353], [-7.63, 8.041, 18.338], [-10.015, 10.462, 18.377], [-0.403, 0.821, 18.471], [-0.407, 5.681, 19.389], [-2.796, 8.09, 19.357], [-5.203, 10.456, 19.325], [-7.58, 12.854, 19.39], [1.997, 3.248, 19.432], [-1.211, 2.474, 20.057], [-3.613, 4.893, 20.031], [-5.994, 7.286, 19.993], [-8.378, 9.654, 20.004], [-10.795, 12.035, 20.083], [0.375, 4.067, 21.046], [-2.028, 6.483, 21.021], [-4.411, 8.878, 21.018], [-6.769, 11.221, 21.014], [-9.205, 13.637, 21.05], [0.689, 6.796, 21.102], [-1.718, 9.201, 21.083], [-4.084, 11.552, 21.062], [-6.459, 13.934, 21.1], [3.108, 4.38, 21.128], [-1.728, 4.391, 22.096], [-4.129, 6.782, 22.088], [-6.502, 9.132, 22.106], [-8.86, 11.531, 22.081], [0.702, 1.97, 22.122], [1.478, 5.188, 22.753], [-0.939, 7.583, 22.738], [-3.312, 9.966, 22.764], [-5.677, 12.314, 22.745], [-8.075, 14.751, 22.735], [-0.122, 3.607, 23.74], [-2.53, 5.994, 23.751], [-4.879, 8.375, 23.779], [-7.274, 10.751, 23.767], [-9.66, 13.14, 23.713], [-2.858, 3.296, 23.804], [-5.2, 5.663, 23.818], [-7.595, 8.062, 23.849], [-9.969, 10.415, 23.776], [-0.424, 0.83, 23.797], [-0.445, 5.732, 24.82], [-2.762, 8.066, 24.851], [-5.198, 10.474, 24.859], [-7.55, 12.872, 24.802], [1.975, 3.209, 24.773], [-1.281, 2.442, 25.406], [-3.578, 4.906, 25.507], [-5.968, 7.235, 25.493], [-8.424, 9.709, 25.5], [-10.761, 12.007, 25.399]]}, "structure_relaxed_in_r2scan": {"lattice_angstrom": [[4.002, 4.002, 0.0], [-12.007, 12.007, 0.0], [5.079, -1.313, 42.246]], "species": ["Ni", "Ni", "Ni", "Ni", "Ni", "Ni", "Ni", "Ni", "Ni", "Ni", "Ge", "Ge", "Ge", "Ge", "Ge", "Ge", "Ge", "Ge", "Ge", "Ge", "Ni", "Ni", "Ni", "Ni", "Ni", "Ni", "Ni", "Ni", "Ni", "Ni", "Te", "Te", "Te", "Te", "Te", "Te", "Be", "Be", "Be", "Be", "Be", "Te", "Te", "Te", "Te", "Te", "Te", "Be", "Be", "Be", "Be", "Be", "Be", "Te", "Te", "Te", "Te", "Te", "Te", "Be", "Be", "Be", "Be", "Be", "Be", "Te", "Te", "Te", "Te", "Te", "Te", "Be", "Be", "Be", "Be", "Be", "Be", "Te", "Te", "Te", "Te", "Te", "Te", "Be", "Be", "Be", "Be", "Be", "Be", "Te", "Te", "Te", "Te", "Te", "Te", "Be", "Be", "Be", "Be", "Be", "Be", "Te", "Te", "Te", "Te", "Te", "Te", "Be", "Be", "Be", "Be", "Be", "Be", "Te", "Te", "Te", "Te", "Te", "Te", "Be", "Be", "Be", "Be", "Be", "Be", "Te", "Te", "Te", "Te", "Te", "Te", "Ni", "Ni", "Ni", "Ni", "Ni", "Ni", "Ge", "Ge", "Ge", "Ge", "Ge", "Ge", "Ge", "Ge", "Ge", "Ge", "Ni", "Ni", "Ni", "Ni", "Ni", "Ni", "Ni", "Ni", "Ni", "Ni", "Ge", "Ge", "Ge", "Ge", "Ge", "Ge", "Ge", "Ge", "Ge", "Ge", "Ni", "Ni", "Ni", "Ni", "Ni", "Ni", "Ni", "Ni", "Ni", "Ni", "Ge", "Ge", "Ge", "Ge", "Ge", "Ge", "Ge", "Ge", "Ge", "Ge", "Ni", "Ni", "Ni", "Ni", "Ni", "Ni", "Ni", "Ni", "Ni", "Ni", "Ge", "Ge", "Ge", "Ge", "Ge", "Ge", "Ge", "Ge", "Ge", "Ge", "Ni", "Ni", "Ni", "Ni", "Ni", "Ni", "Ni", "Ni", "Ni", "Ni", "Ge", "Ge", "Ge", "Ge", "Ge", "Ge", "Ge", "Ge", "Ge", "Ge"], "cartesian_positions_angstrom": [[-4.792, 5.385, -15.897], [-2.245, 2.866, -15.845], [-9.42, 10.176, -15.747], [-1.92, 5.601, -15.824], [0.086, 0.656, -15.718], [-9.139, 12.935, -15.722], [-7.07, 7.741, -15.654], [-6.72, 10.435, -15.634], [-4.41, 8.122, -15.671], [0.387, 3.318, -15.64], [-0.425, 7.261, -14.952], [-7.516, 14.556, -14.807], [-5.211, 12.117, -14.654], [2.071, 4.802, -14.53], [-2.763, 9.656, -14.464], [-3.554, 6.359, -14.26], [-8.365, 11.296, -14.004], [1.252, 1.76, -14.01], [-1.348, 4.044, -14.029], [-5.885, 8.834, -13.894], [1.055, 6.525, -13.364], [-8.633, 13.405, -13.243], [-0.955, 8.728, -13.271], [-1.54, 6.222, -13.198], [-6.026, 13.817, -13.061], [-3.612, 11.538, -13.059], [-6.299, 10.97, -12.996], [3.859, 4.017, -13.018], [-3.791, 8.19, -12.941], [0.675, 3.843, -12.922], [-7.914, 9.612, -11.592], [0.04, 1.95, -11.306], [-4.125, 6.11, -11.327], [0.08, 5.792, -11.251], [-7.774, 14.253, -11.187], [-4.07, 9.968, -11.207], [-2.071, 5.979, -9.987], [-9.989, 13.976, -9.827], [-6.054, 10.03, -9.777], [-1.921, 2.035, -9.842], [-6.05, 6.07, -9.82], [-6.048, 12.056, -8.542], [-2.0, 7.985, -8.542], [-9.943, 11.987, -8.523], [-2.007, 4.035, -8.497], [2.038, 4.021, -8.482], [-6.06, 8.013, -8.423], [-7.995, 12.023, -7.093], [-11.907, 12.023, -7.095], [-4.111, 12.009, -7.071], [0.022, 4.016, -7.069], [-4.008, 8.008, -7.069], [-0.013, 8.002, -7.079], [-8.021, 10.015, -5.657], [-7.989, 14.025, -5.657], [-4.005, 5.998, -5.668], [-4.003, 10.002, -5.658], [0.0, 2.016, -5.664], [-0.0, 6.014, -5.662], [-2.001, 10.006, -4.245], [-6.004, 10.006, -4.245], [2.001, 6.004, -4.245], [-2.001, 6.004, -4.245], [-6.004, 14.008, -4.245], [2.001, 2.001, -4.245], [-6.004, 8.005, -2.83], [-6.004, 12.007, -2.83], [-2.001, 4.002, -2.83], [-2.001, 8.005, -2.83], [-10.006, 12.007, -2.83], [2.001, 4.002, -2.83], [0.0, 8.005, -1.415], [-4.002, 8.005, -1.415], [4.002, 4.002, -1.415], [0.0, 4.002, -1.415], [-4.002, 12.007, -1.415], [-8.005, 12.007, -1.415], [-4.002, 6.004, 0.0], [-4.002, 10.006, 0.0], [0.0, 2.001, 0.0], [0.0, 6.004, 0.0], [-8.005, 10.006, 0.0], [-8.005, 14.008, 0.0], [2.001, 6.004, 1.415], [-2.001, 6.004, 1.415], [-6.004, 14.008, 1.415], [2.001, 2.001, 1.415], [-2.001, 10.006, 1.415], [-6.004, 10.006, 1.415], [-2.001, 4.002, 2.83], [-2.001, 8.005, 2.83], [-10.006, 12.007, 2.83], [2.001, 4.002, 2.83], [-6.004, 8.005, 2.83], [-6.004, 12.007, 2.83], [4.002, 4.002, 4.245], [0.0, 4.002, 4.245], [-4.002, 12.007, 4.245], [-8.005, 12.007, 4.245], [0.0, 8.005, 4.245], [-4.002, 8.005, 4.245], [-0.011, 2.003, 5.648], [-0.012, 6.005, 5.668], [-8.006, 10.007, 5.663], [-7.999, 14.011, 5.668], [-4.004, 6.003, 5.669], [-3.999, 10.011, 5.67], [1.988, 2.024, 7.05], [-6.008, 10.006, 7.068], [1.992, 5.983, 7.061], [-5.996, 6.023, 7.088], [-2.01, 5.995, 7.092], [-9.997, 10.011, 7.091], [-10.037, 12.06, 8.461], [-2.018, 8.026, 8.497], [-5.972, 11.976, 8.497], [-1.982, 3.953, 8.483], [-5.991, 8.032, 8.53], [1.978, 4.003, 8.505], [-8.014, 12.081, 9.821], [-3.991, 4.007, 9.835], [-0.03, 0.082, 9.909], [-4.0, 8.069, 9.987], [-3.97, 11.952, 9.972], [-0.01, 3.914, 9.96], [-8.195, 10.062, 11.126], [-3.934, 5.973, 11.212], [-0.088, 5.989, 11.245], [-7.969, 14.065, 11.253], [-3.741, 10.03, 11.532], [0.019, 1.962, 11.467], [1.858, 5.82, 12.844], [-9.843, 13.531, 12.9], [-2.113, 5.958, 12.914], [-10.017, 10.303, 12.969], [-5.638, 5.62, 12.983], [-7.364, 10.774, 13.227], [2.029, 3.632, 13.845], [-7.772, 12.913, 13.938], [-5.255, 10.346, 13.898], [-2.791, 7.92, 13.955], [-0.2, 5.453, 14.049], [-3.619, 4.809, 14.336], [-10.845, 12.115, 14.413], [-5.971, 7.345, 14.474], [-8.532, 9.548, 14.674], [-1.07, 2.496, 14.725], [-4.375, 8.843, 15.504], [-9.311, 13.805, 15.548], [-1.912, 6.392, 15.56], [0.496, 3.968, 15.713], [-4.086, 11.492, 15.589], [-6.904, 11.276, 15.62], [-6.624, 14.066, 15.621], [-1.662, 9.171, 15.589], [0.749, 6.806, 15.65], [3.204, 4.332, 15.756], [-1.681, 4.327, 16.689], [-4.066, 6.722, 16.546], [-6.502, 9.147, 16.608], [-9.014, 11.629, 16.59], [0.699, 1.904, 16.762], [1.542, 5.179, 17.372], [-0.886, 7.575, 17.271], [-3.282, 9.946, 17.261], [-5.719, 12.39, 17.254], [-8.144, 14.72, 17.377], [-0.09, 3.568, 18.377], [-2.495, 5.982, 18.287], [-4.868, 8.353, 18.256], [-7.327, 10.784, 18.254], [-9.686, 13.136, 18.385], [-2.815, 3.276, 18.424], [-5.179, 5.679, 18.328], [-7.617, 8.054, 18.326], [-10.005, 10.47, 18.373], [-0.391, 0.819, 18.475], [-0.408, 5.689, 19.376], [-2.78, 8.095, 19.317], [-5.192, 10.459, 19.301], [-7.564, 12.856, 19.376], [2.002, 3.242, 19.43], [-1.216, 2.468, 20.069], [-3.611, 4.908, 20.02], [-5.994, 7.28, 19.973], [-8.368, 9.653, 19.993], [-10.786, 12.027, 20.092], [0.367, 4.073, 21.047], [-2.038, 6.498, 21.016], [-4.41, 8.868, 21.008], [-6.759, 11.214, 21.01], [-9.189, 13.626, 21.058], [0.676, 6.811, 21.095], [-1.715, 9.197, 21.074], [-4.081, 11.55, 21.056], [-6.443, 13.921, 21.105], [3.114, 4.376, 21.114], [-1.736, 4.4, 22.088], [-4.135, 6.781, 22.087], [-6.498, 9.123, 22.097], [-8.85, 11.524, 22.078], [0.709, 1.969, 22.11], [1.478, 5.186, 22.749], [-0.944, 7.577, 22.761], [-3.315, 9.954, 22.762], [-5.667, 12.303, 22.761], [-8.077, 14.755, 22.748], [-0.128, 3.596, 23.733], [-2.544, 5.991, 23.751], [-4.881, 8.37, 23.775], [-7.263, 10.735, 23.756], [-9.667, 13.14, 23.713], [-2.846, 3.289, 23.789], [-5.212, 5.669, 23.811], [-7.574, 8.045, 23.848], [-9.966, 10.414, 23.765], [-0.426, 0.846, 23.784], [-0.448, 5.723, 24.812], [-2.76, 8.064, 24.867], [-5.187, 10.474, 24.867], [-7.547, 12.868, 24.794], [1.979, 3.22, 24.763], [-1.274, 2.455, 25.425], [-3.574, 4.888, 25.506], [-5.952, 7.236, 25.512], [-8.423, 9.714, 25.5], [-10.764, 12.01, 25.397]]}}, {"contact_face": "(001)", "contact_strains_percent": [6.6, -1.6], "area_angstrom2": 96.1, "formula": "Be48Ge40Ni46Te54", "electron_barrier_eV": 1.49, "hole_barrier_eV": 0.92, "interface_energy_J_per_m2": 1.23, "rough_electron_barriers_at_the_semiconductors_upper_and_lower_faces_from_the_field_in_its_middle_eV": [1.56, 1.42], "k_mesh": [6, 2, 1], "largest_force_eV_per_angstrom": 0.082, "relaxation_settled": true, "thickest_mixed_layer_angstrom": 0.0, "contact_atoms": 86, "contact_atoms_over_3.6_angstrom_from_the_semiconductors": 56, "structure_from_the_learned_potential": {"lattice_angstrom": [[4.002, 4.002, 0.0], [-12.007, 12.007, 0.0], [2.395, -6.193, 37.095]], "species": ["Ni", "Ni", "Ni", "Ni", "Ni", "Ge", "Ge", "Ge", "Ge", "Ge", "Ni", "Ge", "Ge", "Ge", "Ge", "Ge", "Ni", "Ni", "Ni", "Ni", "Ni", "Ni", "Ni", "Ni", "Te", "Te", "Te", "Te", "Te", "Te", "Be", "Be", "Be", "Be", "Be", "Be", "Te", "Te", "Te", "Te", "Te", "Te", "Be", "Be", "Be", "Be", "Be", "Be", "Te", "Te", "Te", "Te", "Te", "Te", "Be", "Be", "Be", "Be", "Be", "Be", "Te", "Te", "Te", "Te", "Te", "Te", "Be", "Be", "Be", "Be", "Be", "Be", "Te", "Te", "Te", "Te", "Te", "Te", "Be", "Be", "Be", "Be", "Be", "Be", "Te", "Te", "Te", "Te", "Te", "Te", "Be", "Be", "Be", "Be", "Be", "Be", "Te", "Te", "Te", "Te", "Te", "Te", "Be", "Be", "Be", "Be", "Be", "Be", "Te", "Te", "Te", "Te", "Te", "Te", "Be", "Be", "Be", "Be", "Be", "Be", "Te", "Te", "Te", "Te", "Te", "Te", "Ni", "Ni", "Ni", "Ni", "Ni", "Ni", "Ge", "Ge", "Ge", "Ge", "Ge", "Ni", "Ge", "Ge", "Ge", "Ge", "Ge", "Ni", "Ni", "Ni", "Ni", "Ni", "Ni", "Ni", "Ni", "Ni", "Ni", "Ge", "Ge", "Ge", "Ge", "Ge", "Ge", "Ge", "Ge", "Ge", "Ge", "Ni", "Ni", "Ni", "Ni", "Ni", "Ni", "Ni", "Ni", "Ni", "Ni", "Ge", "Ge", "Ge", "Ge", "Ge", "Ge", "Ge", "Ge", "Ge", "Ge", "Ni", "Ni", "Ni", "Ni", "Ni"], "cartesian_positions_angstrom": [[-6.768, 6.989, -15.57], [-11.452, 11.601, -15.392], [-2.001, 2.303, -15.394], [-9.107, 9.171, -15.47], [-4.316, 4.49, -15.379], [-9.121, 11.578, -14.863], [-6.749, 9.237, -14.819], [-4.502, 6.849, -14.766], [0.258, 1.83, -14.537], [-2.121, 4.534, -14.478], [-0.285, 5.996, -14.38], [-4.074, 9.776, -14.151], [-8.637, 14.149, -14.01], [-6.328, 11.936, -13.919], [-1.846, 7.696, -13.783], [1.688, 4.599, -13.751], [-6.293, 14.261, -13.344], [-4.024, 11.993, -13.199], [-0.324, 3.817, -13.053], [3.824, 4.118, -12.908], [-3.733, 3.871, -12.897], [-3.855, 7.997, -12.782], [-8.314, 12.246, -12.735], [-5.94, 9.945, -12.713], [-8.196, 10.022, -11.519], [-3.924, 5.905, -11.395], [-0.028, 5.898, -11.387], [-0.046, 2.035, -11.299], [-3.86, 10.099, -11.244], [-7.988, 14.194, -11.132], [-5.998, 10.01, -10.055], [-2.008, 5.96, -9.931], [1.963, 5.967, -9.916], [1.921, 2.049, -9.862], [-5.806, 5.978, -9.865], [-9.988, 10.018, -9.776], [-5.978, 8.033, -8.562], [-6.014, 11.964, -8.526], [-1.982, 7.973, -8.515], [-2.016, 3.976, -8.504], [-9.985, 12.044, -8.461], [1.977, 4.018, -8.451], [-3.985, 11.994, -7.118], [-3.993, 8.021, -7.096], [-0.001, 7.999, -7.07], [3.999, 4.007, -7.054], [-0.032, 4.003, -7.056], [-7.984, 12.01, -7.056], [-8.002, 9.99, -5.68], [-7.996, 14.007, -5.656], [-4.006, 6.012, -5.677], [-3.995, 10.012, -5.678], [-0.002, 2.002, -5.652], [-0.006, 6.004, -5.655], [-2.001, 10.006, -4.245], [-6.004, 10.006, -4.245], [2.001, 6.004, -4.245], [-2.001, 6.004, -4.245], [-6.004, 14.008, -4.245], [2.001, 2.001, -4.245], [-6.004, 8.005, -2.83], [-6.004, 12.007, -2.83], [-2.001, 4.002, -2.83], [-2.001, 8.005, -2.83], [-10.006, 12.007, -2.83], [2.001, 4.002, -2.83], [0.0, 8.005, -1.415], [-4.002, 8.005, -1.415], [4.002, 4.002, -1.415], [0.0, 4.002, -1.415], [-4.002, 12.007, -1.415], [-8.005, 12.007, -1.415], [-4.002, 6.004, 0.0], [-4.002, 10.006, 0.0], [0.0, 2.001, 0.0], [0.0, 6.004, 0.0], [-8.005, 10.006, 0.0], [-8.005, 14.008, 0.0], [2.001, 6.004, 1.415], [-2.001, 6.004, 1.415], [-6.004, 14.008, 1.415], [2.001, 2.001, 1.415], [-2.001, 10.006, 1.415], [-6.004, 10.006, 1.415], [-2.001, 4.002, 2.83], [-2.001, 8.005, 2.83], [-10.006, 12.007, 2.83], [2.001, 4.002, 2.83], [-6.004, 8.005, 2.83], [-6.004, 12.007, 2.83], [4.002, 4.002, 4.245], [0.0, 4.002, 4.245], [-4.002, 12.007, 4.245], [-8.005, 12.007, 4.245], [0.0, 8.005, 4.245], [-4.002, 8.005, 4.245], [0.005, 1.998, 5.662], [0.017, 6.005, 5.656], [-8.02, 10.002, 5.675], [-8.01, 13.996, 5.662], [-4.002, 6.004, 5.659], [-4.012, 10.016, 5.661], [-1.985, 6.024, 7.047], [-6.013, 6.017, 7.067], [-6.013, 10.031, 7.082], [2.014, 6.002, 7.077], [-10.007, 13.97, 7.079], [-6.028, 13.985, 7.098], [-1.981, 4.036, 8.467], [-5.981, 8.021, 8.483], [-2.01, 8.011, 8.486], [2.045, 3.968, 8.483], [-6.065, 12.004, 8.551], [-10.051, 11.974, 8.535], [-3.998, 4.129, 9.853], [-7.987, 8.073, 9.853], [0.04, 3.956, 9.83], [-3.998, 8.0, 9.925], [-8.109, 11.945, 9.997], [-8.02, 15.944, 10.005], [0.14, 6.052, 11.096], [-3.925, 10.067, 11.211], [0.002, 2.008, 11.295], [-8.106, 9.947, 11.366], [-4.024, 6.015, 11.444], [-8.181, 13.908, 11.498], [-1.835, 5.97, 12.693], [-6.052, 10.469, 12.694], [-1.952, 2.027, 12.874], [-6.06, 6.145, 13.116], [1.711, 1.889, 13.132], [-3.846, 3.978, 13.308], [-6.046, 12.741, 13.278], [2.551, 3.92, 13.721], [-2.214, 7.932, 13.852], [0.062, 5.658, 13.966], [-4.245, 10.214, 14.022], [-7.934, 13.954, 14.169], [-0.232, 2.532, 14.503], [-7.226, 9.861, 14.634], [-4.823, 7.575, 14.646], [-9.502, 12.234, 14.628], [-2.515, 5.152, 14.813], [-9.575, 9.967, 15.27], [-4.94, 5.209, 15.378], [-2.471, 2.823, 15.334], [0.251, 0.259, 15.321], [-7.07, 7.568, 15.439], [-5.243, 9.526, 16.126], [-7.577, 11.812, 16.002], [1.854, 2.493, 15.677], [-0.344, 4.522, 15.961], [-2.893, 7.148, 16.088], [-5.199, 11.965, 16.609], [-7.675, 14.182, 16.537], [2.098, 4.742, 16.552], [-0.465, 7.151, 16.564], [-2.841, 9.544, 16.732], [-6.461, 8.308, 17.678], [-8.873, 10.63, 17.564], [0.939, 1.159, 17.445], [-1.625, 3.373, 17.564], [-4.11, 5.874, 17.616], [-6.51, 10.802, 18.238], [-8.697, 12.949, 18.278], [0.818, 3.451, 18.085], [-1.625, 5.813, 18.068], [-4.07, 8.275, 18.229], [-8.425, 8.671, 18.925], [-10.954, 11.168, 18.711], [-1.084, 1.356, 18.785], [-3.644, 3.834, 18.761], [-6.101, 6.289, 18.935], [-4.517, 10.264, 19.477], [-6.716, 12.83, 19.593], [2.768, 3.005, 19.473], [0.4, 5.425, 19.296], [-2.034, 7.81, 19.382], [-7.149, 9.968, 20.472], [-9.67, 12.177, 20.41], [0.071, 2.679, 20.384], [-2.391, 5.069, 20.268], [-4.767, 7.443, 20.438], [-7.361, 7.547, 21.075], [-9.369, 9.685, 21.391], [-0.031, 0.307, 21.075], [-2.391, 2.667, 20.822], [-4.755, 5.012, 20.932]]}, "structure_relaxed_in_r2scan": {"lattice_angstrom": [[4.002, 4.002, 0.0], [-12.007, 12.007, 0.0], [2.391, -6.174, 37.065]], "species": ["Ni", "Ni", "Ni", "Ni", "Ni", "Ge", "Ge", "Ge", "Ge", "Ge", "Ni", "Ge", "Ge", "Ge", "Ge", "Ge", "Ni", "Ni", "Ni", "Ni", "Ni", "Ni", "Ni", "Ni", "Te", "Te", "Te", "Te", "Te", "Te", "Be", "Be", "Be", "Be", "Be", "Be", "Te", "Te", "Te", "Te", "Te", "Te", "Be", "Be", "Be", "Be", "Be", "Be", "Te", "Te", "Te", "Te", "Te", "Te", "Be", "Be", "Be", "Be", "Be", "Be", "Te", "Te", "Te", "Te", "Te", "Te", "Be", "Be", "Be", "Be", "Be", "Be", "Te", "Te", "Te", "Te", "Te", "Te", "Be", "Be", "Be", "Be", "Be", "Be", "Te", "Te", "Te", "Te", "Te", "Te", "Be", "Be", "Be", "Be", "Be", "Be", "Te", "Te", "Te", "Te", "Te", "Te", "Be", "Be", "Be", "Be", "Be", "Be", "Te", "Te", "Te", "Te", "Te", "Te", "Be", "Be", "Be", "Be", "Be", "Be", "Te", "Te", "Te", "Te", "Te", "Te", "Ni", "Ni", "Ni", "Ni", "Ni", "Ni", "Ge", "Ge", "Ge", "Ge", "Ge", "Ni", "Ge", "Ge", "Ge", "Ge", "Ge", "Ni", "Ni", "Ni", "Ni", "Ni", "Ni", "Ni", "Ni", "Ni", "Ni", "Ge", "Ge", "Ge", "Ge", "Ge", "Ge", "Ge", "Ge", "Ge", "Ge", "Ni", "Ni", "Ni", "Ni", "Ni", "Ni", "Ni", "Ni", "Ni", "Ni", "Ge", "Ge", "Ge", "Ge", "Ge", "Ge", "Ge", "Ge", "Ge", "Ge", "Ni", "Ni", "Ni", "Ni", "Ni"], "cartesian_positions_angstrom": [[-6.747, 6.961, -15.524], [-11.421, 11.594, -15.393], [-2.024, 2.256, -15.358], [-9.134, 9.198, -15.443], [-4.315, 4.473, -15.38], [-9.112, 11.592, -14.849], [-6.743, 9.222, -14.809], [-4.471, 6.841, -14.783], [0.265, 1.822, -14.544], [-2.112, 4.526, -14.484], [-0.287, 5.993, -14.346], [-4.079, 9.751, -14.137], [-8.648, 14.175, -14.005], [-6.324, 11.943, -13.904], [-1.864, 7.696, -13.795], [1.69, 4.559, -13.727], [-6.287, 14.273, -13.318], [-4.005, 11.983, -13.174], [-0.356, 3.887, -13.004], [3.84, 4.13, -12.881], [-3.733, 3.89, -12.899], [-3.856, 7.98, -12.748], [-8.314, 12.251, -12.732], [-5.952, 9.963, -12.686], [-8.196, 10.021, -11.506], [-3.929, 5.904, -11.379], [-0.028, 5.934, -11.382], [-0.03, 2.054, -11.305], [-3.887, 10.089, -11.23], [-7.998, 14.157, -11.125], [-6.003, 10.01, -10.04], [-2.004, 5.966, -9.929], [1.97, 5.977, -9.934], [1.92, 2.051, -9.86], [-5.812, 5.972, -9.855], [-9.998, 10.019, -9.775], [-5.981, 8.026, -8.552], [-6.017, 11.969, -8.512], [-1.98, 7.973, -8.503], [-2.013, 3.98, -8.501], [-9.994, 12.043, -8.454], [1.975, 4.025, -8.452], [-3.987, 11.988, -7.113], [-3.99, 8.017, -7.096], [0.006, 7.999, -7.072], [3.993, 4.006, -7.059], [-0.028, 4.004, -7.063], [-7.994, 12.014, -7.056], [-8.004, 9.991, -5.676], [-7.999, 14.01, -5.651], [-4.006, 6.011, -5.672], [-3.995, 10.008, -5.673], [-0.002, 2.003, -5.652], [-0.007, 6.005, -5.652], [-2.001, 10.006, -4.245], [-6.004, 10.006, -4.245], [2.001, 6.004, -4.245], [-2.001, 6.004, -4.245], [-6.004, 14.008, -4.245], [2.001, 2.001, -4.245], [-6.004, 8.005, -2.83], [-6.004, 12.007, -2.83], [-2.001, 4.002, -2.83], [-2.001, 8.005, -2.83], [-10.006, 12.007, -2.83], [2.001, 4.002, -2.83], [0.0, 8.005, -1.415], [-4.002, 8.005, -1.415], [4.002, 4.002, -1.415], [0.0, 4.002, -1.415], [-4.002, 12.007, -1.415], [-8.005, 12.007, -1.415], [-4.002, 6.004, 0.0], [-4.002, 10.006, 0.0], [0.0, 2.001, 0.0], [0.0, 6.004, 0.0], [-8.005, 10.006, 0.0], [-8.005, 14.008, 0.0], [2.001, 6.004, 1.415], [-2.001, 6.004, 1.415], [-6.004, 14.008, 1.415], [2.001, 2.001, 1.415], [-2.001, 10.006, 1.415], [-6.004, 10.006, 1.415], [-2.001, 4.002, 2.83], [-2.001, 8.005, 2.83], [-10.006, 12.007, 2.83], [2.001, 4.002, 2.83], [-6.004, 8.005, 2.83], [-6.004, 12.007, 2.83], [4.002, 4.002, 4.245], [0.0, 4.002, 4.245], [-4.002, 12.007, 4.245], [-8.005, 12.007, 4.245], [0.0, 8.005, 4.245], [-4.002, 8.005, 4.245], [0.008, 2.001, 5.664], [0.015, 6.004, 5.654], [-8.017, 10.004, 5.671], [-8.006, 13.998, 5.664], [-4.0, 6.004, 5.656], [-4.01, 10.015, 5.66], [-1.984, 6.018, 7.053], [-6.01, 6.018, 7.066], [-6.013, 10.03, 7.086], [2.013, 5.994, 7.078], [-10.001, 13.97, 7.089], [-6.019, 13.99, 7.103], [-1.986, 4.028, 8.464], [-5.982, 8.013, 8.477], [-2.005, 8.015, 8.479], [2.052, 3.97, 8.483], [-6.051, 12.008, 8.536], [-10.037, 11.977, 8.538], [-3.997, 4.115, 9.859], [-7.983, 8.064, 9.856], [0.044, 3.948, 9.821], [-3.994, 7.995, 9.911], [-8.079, 11.943, 10.006], [-8.01, 15.959, 10.02], [0.092, 6.028, 11.098], [-3.937, 10.035, 11.21], [0.012, 2.029, 11.298], [-8.109, 9.936, 11.348], [-4.024, 6.024, 11.449], [-8.132, 13.923, 11.509], [-1.839, 5.95, 12.698], [-6.063, 10.451, 12.674], [-1.956, 2.027, 12.838], [-6.061, 6.17, 13.101], [1.727, 1.858, 13.13], [-3.82, 3.99, 13.29], [-6.053, 12.678, 13.372], [2.523, 3.917, 13.703], [-2.2, 7.939, 13.838], [0.082, 5.65, 13.963], [-4.259, 10.232, 14.004], [-7.938, 13.945, 14.124], [-0.222, 2.548, 14.492], [-7.265, 9.86, 14.627], [-4.823, 7.572, 14.658], [-9.501, 12.262, 14.7], [-2.499, 5.161, 14.824], [-9.586, 9.961, 15.29], [-4.91, 5.167, 15.36], [-2.466, 2.842, 15.324], [0.219, 0.252, 15.286], [-7.073, 7.573, 15.399], [-5.285, 9.557, 16.096], [-7.569, 11.821, 16.0], [1.863, 2.455, 15.73], [-0.346, 4.556, 15.98], [-2.88, 7.149, 16.085], [-5.19, 11.975, 16.62], [-7.636, 14.216, 16.534], [2.102, 4.75, 16.542], [-0.458, 7.139, 16.575], [-2.846, 9.542, 16.697], [-6.475, 8.291, 17.637], [-8.875, 10.644, 17.557], [0.867, 1.104, 17.451], [-1.627, 3.385, 17.544], [-4.104, 5.874, 17.594], [-6.488, 10.753, 18.206], [-8.754, 13.014, 18.185], [0.844, 3.43, 18.078], [-1.624, 5.818, 18.081], [-4.076, 8.279, 18.219], [-8.446, 8.701, 18.918], [-10.895, 11.132, 18.78], [-1.134, 1.386, 18.8], [-3.646, 3.84, 18.745], [-6.09, 6.279, 18.899], [-4.506, 10.272, 19.467], [-6.78, 12.766, 19.559], [2.778, 3.001, 19.457], [0.39, 5.41, 19.311], [-2.037, 7.816, 19.376], [-7.146, 9.971, 20.465], [-9.643, 12.226, 20.393], [0.072, 2.672, 20.371], [-2.382, 5.084, 20.273], [-4.779, 7.449, 20.401], [-7.323, 7.54, 21.031], [-9.441, 9.703, 21.338], [-0.025, 0.275, 21.044], [-2.394, 2.673, 20.805], [-4.753, 5.026, 20.911]]}}], "notes_on_the_results": {"notes": ["in cells 1, 2, 3 and 4 the two interfaces together are rich in the semiconductor's anions, as the search could choose among a face's endings and add atoms; a real contact with fewer to draw on could have another barrier", "the search could add or remove atoms at the chemical potentials given, as if from a reservoir, and the interface energy includes what that gained; had the two crystals been their only source, with pure elements left over, the same cells would give 1.54 J/m², or less if those elements reacted in turn"]}, "run_times": ["structure search with the learned potential PET-MAD, 6 runs (132 to 232 atoms): 793 to 1,687 s each on 16 vCPUs (AMD EPYC).", "r²SCAN relaxation in our DFT code, 2 runs (204 to 227 atoms): 203 to 243 s each on 60 vCPUs (AMD EPYC).", "r²SCAN single point in our DFT code (204 atoms): 948 s on 60 vCPUs (AMD EPYC).", "r²SCAN relaxation in our DFT code, 2 runs (132 to 188 atoms): 119 to 427 s each on 16 vCPUs (AMD EPYC, Intel Xeon).", "r²SCAN single point in our DFT code (132 atoms): 213 s on 16 vCPUs (AMD EPYC).", "r²SCAN single point in our DFT code, 2 runs (188 to 227 atoms): 158 to 430 s each on 60 vCPUs (AMD EPYC)."]}